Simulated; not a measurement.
{"formula": "Cu2SiTe3", "space_group": "Cc", "property": "point defect", "of": {"defect": "Cu on Si's site"}, "method": {"name": "r²SCAN+rVV10 supercell at one k-point, searched from several starting structures in PBEsol, corrected for its size, and set against HSE06's band edges", "program": "VASP 6.6.1, with our DFT code for the band edges and the permittivity, and pydefect 0.10.1 for the correction"}, "notes": ["Charges from −1 to −3 were calculated, in a supercell of 48 atoms whose images lie 11.0 Å apart. There, at one mean-value k-point, away from Γ, VASP relaxed nine defect structures with PBEsol, and then, with r²SCAN+rVV10, the best at each charge that the defect held. A relaxation stops, often at its first step in the second functional, once it is predicted to gain under 4 meV more in the first or 8 meV in the second, and that gain is counted. One that runs out of steps may have up to 50 meV left. The size correction (after Kumagai and Oba) uses a static permittivity of 11.8 to 14.0 by axis, from our DFT code's perturbation theory with r²SCAN. That functional gives this crystal a direct gap of only 0.52 eV, so the permittivity is a rough one, from a coarse k-mesh that avoids the points of high symmetry.", "Each charge's spin was chosen at a k-point that splits degenerate levels, and in PBEsol unless another came close there, so a higher one may be the true one. Only the nearest neighbours are listed, so longer bonds may be left out.", "The remaining notes are on the crystal's structure and ground state.", "The ground state's two gaps alone don't show whether spin–orbit coupling has inverted the bands.", "r²SCAN+rVV10 puts Cu's and Ag's filled d levels too high, so such a compound's gap is typically 0.6 to 1.1 eV too narrow, and can close.", "With spin–orbit coupling a gap in r²SCAN+rVV10 is usually too narrow, unless the bands are inverted, so it needn't be nearer the real one than the gap without."], "caution": "Some of these results are doubtful; see the notes after them.", "values": {"host_band_gap_eV": 0.87, "stable_charges": [0, -1, -2, -3], "further_charges_may_be_stable": true, "transition_levels": [{"charges": "0/-1", "above_valence_band_eV": null, "below_conduction_band_eV": null}, {"charges": "-1/-2", "above_valence_band_eV": null, "below_conduction_band_eV": null}, {"charges": "-2/-3", "above_valence_band_eV": 0.72, "below_conduction_band_eV": 0.16}], "formation_energy_with_fermi_level_at_valence_band_top_eV": {"0": null, "-1": null, "-2": 1.4, "-3": 2.12}, "formation_energy_with_fermi_level_in_mid_gap_eV": null, "growth_for_these_energies": {"favours_the_defect": "most", "chemical_potentials_from_elements_at_0_K_eV": {"Cu": -0.1, "Si": -0.02}, "in_equilibrium_with": ["the phases into which the crystal would decompose, in its place", "solid Cu₄Si from our own calculations", "solid Si₂Te₃ from our own calculations", "solid Cu₃SiTe₄ from Alexandria"]}, "unpaired_electrons": {"-1": 2, "-2": 1, "-3": 0}}, "structure": {"cell": {"a": 7.191, "b": 12.532, "c": 7.208, "beta": 108.97}, "sites": [["Cu", "4a", 0, 0.0851, 0], ["Cu", "4a", 0.0127, 0.2534, 0.5045], ["Si", "4a", 0.0219, 0.415, 0.0201], ["Te", "4a", 0.3799, 0.084, 0.1345], ["Te", "4a", 0.3858, 0.2481, 0.6329], ["Te", "4a", 0.391, 0.4151, 0.1265]], "relaxed_in": "r²SCAN+rVV10", "starting_structure": "a calculated one from the Materials Project"}, "ground_state": {"method": "r²SCAN+rVV10", "program": "our DFT code", "energy_above_hull_meV_per_atom": 21, "magnetic_order": "none"}, "notes_on_the_results": {"notes": ["Aligned by the mean electrostatic potential, HSE06's valence-band top lies 0.38 eV below r²SCAN+rVV10's, and its conduction-band bottom 0.09 eV above r²SCAN+rVV10's, whose gap is 0.41 eV with the supercell's settings. These values leave out spin–orbit coupling, which narrows the ground state's gap by 0.15 eV. Unless it is said below, a deep level stays put while those edges move, so its depth changes by that edge's shift.", "The level (0/−1) isn't given: a further hole may well be held like the one before it, but this method can't show how deeply. It isn't known whether the defect can turn positive. At a charge of −1 and −2 the hole has a wide orbital made of the band's own states, so that hole's energy is counted from the valence-band top, and moves with it from r²SCAN to HSE06. It isn't clear whether one of its orbitals shifts with a band edge from r²SCAN to HSE06, which leaves its level (−1/−2) unsettled.", "At a charge of −3, it has 4 Te at 2.51 to 2.57 Å, where Si had 4 Te at 2.51 to 2.63 Å. At a charge of −2, with one unpaired electron, it has 4 Te at 2.50 to 2.57 Å, where Si had 4 Te at 2.51 to 2.63 Å. At a charge of −1, with two unpaired electrons and 43% of the atoms' spin on two Te and five Cu, it has 4 Te at 2.51 to 2.57 Å, where Si had 4 Te at 2.51 to 2.63 Å.", "These energies put the crystal 21 meV per atom above its competing phases of other formulas, which is within the functional's error, so it is taken as level with them, which narrows the chemical potentials' range or fixes them.", "At a charge of −2 the defect can capture a hole from the valence-band top, which frees 0.66 eV. Its luminescence isn't settled, since its level (−1/−2) turns on whether one of its orbitals moves with a band edge, which is in doubt, so these numbers are only for information. The atoms then move, by 1.3 amu^½ Å in mass-weighted distance, and give 0.03 eV to phonons, so the emission peaks at 0.63 eV. They relax too little within the cell for the phonons' energy to be told from noise, but by a classical estimate the band is 0.09 eV wide at half its height at 300 K. As it came, that energy is 19 meV, for a Huang–Rhys factor of 1.5, which is only for information. The two states' parabolas cross 3.5 eV up, which is the classical barrier to capture without light. Any error in HSE06's gap passes into these energies.", "Where Cu has a partly filled d or f shell, its levels are less sure, since r²SCAN misplaces such a shell. That near the conduction-band bottom, and at so high a charge, (−2/−3) may not lie in the gap at all, given the error of the correction for the cell's size.", "These numbers aren't settled, and are only for information. With the Fermi level at the valence-band top, the formation energy came out at 0.72 eV or less at a charge of 0 and 0.75 eV at −1. A bound isn't a run's energy, but that of the next charge with a weakly bound carrier added. Counted from the valence-band top, the runs put the level (−1/−2) at 0.66 eV. In mid-gap the formation energy came out at 0.31 eV.", "With the Fermi level less than 0.17 eV below the conduction-band bottom its energy is below zero, so it would form until it had pushed the Fermi level back.", "The remaining notes are on the crystal's structure and ground state.", "Only estimates put some other structures of this formula higher, so one may still be lower. They rest on stored DFT results in our DFT code's r²SCAN, shifted by a fit to the scale of our DFT code's r²SCAN+rVV10. Only the shift depends on structures that a learned potential relaxed."], "on_the_method": {"known_error": "This sort of defect wasn't checked systematically, but donors' levels deeper than 0.1 eV were 0.4 eV from measured ones on average, and anion vacancies' 0.6 eV; formation energies were 0.5 eV off for Schottky and Frenkel pairs, nearly all in halides, and a like calculation of neutral oxygen vacancies was 0.8 eV off."}}, "run_times": {"this_property": ["Our DFT code, r²SCAN single point (12 atoms, 36 k-points): 15 s on 4 vCPUs (Intel Xeon 6975P-C).", "Our DFT code, r²SCAN single point (12 atoms, 135 k-points): 18 s on 16 vCPUs (AMD EPYC).", "Our DFT code, r²SCAN single point with band energies (12 atoms, 80 k-points, bands at 146 k-points): 3 s on one H100 GPU.", "Our DFT code, r²SCAN single point with band energies (12 atoms, 80 k-points, bands at 37 k-points): 42 s on 4 vCPUs (Intel Xeon Platinum 8488C).", "Our DFT code, r²SCAN single point with band energies (12 atoms, 80 k-points, bands at 15 k-points): 9 s on 16 vCPUs (AMD EPYC).", "Our DFT code, HSE06 single point with band energies (12 atoms, 60 k-points, bands at 4 k-points): 4.3 min on 16 vCPUs (AMD EPYC).", "Our DFT code, HSE06 single point (12 atoms, 60 k-points): 3.3 min on 16 vCPUs (AMD EPYC).", "Our DFT code, r²SCAN single point with band energies (12 atoms, 4×4×4 k-mesh, bands at 4 k-points): 17 s on 4 vCPUs (Intel Xeon 6975P-C).", "Our DFT code, r²SCAN DFPT permittivity and Born charges with their ground state (12 atoms, 3×3×3 k-mesh): 14 min on 4 vCPUs (Intel Xeon 6975P-C).", "Our DFT code, r²SCAN DFPT Γ-point phonons with their ground state (12 atoms, 3×3×3 k-mesh): 40 min on 16 vCPUs (Intel Xeon).", "pydefect, finite-size charge corrections, 15 runs: 2 s each on 4 vCPUs, summing to 30 s.", "Its runs, timed or not, include those on the perfect crystal, and any on an element, but not those behind its hull of competing phases."]}}